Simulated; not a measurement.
{"material": "amorphous La₁O₀.₉₁N₀.₃₉ on GaN", "family": "amorphous insulators on GaN and silicon carbide", "design": {"channel": "GaN", "host": "La", "guest": null, "share": 0.3, "nitrogen": 0.3}, "what": "one cell of amorphous La₁O₀.₉₁N₀.₃₉", "formula": "La40N16O36", "method": "Quenched from the melt with the learned potential PET-MAD, which also gave the vibrations, and relaxed with its cell in r²SCAN (our DFT code). The gap with vibrations is from one snapshot, so its difference from the gap at rest is noisy. A gap is at Γ. It passes over one filled level for every 20 anions, and up to as many empty ones that are spread over fewer than ten atoms. The optical permittivity is from r²SCAN in VASP.", "check_against_measurements": {"summary": "Barriers for holes were compared with 18 photoemission values from three groups, mostly of simple oxides on GaN. A change of insulator within one group's values was 0.63 eV off, against 1.03 eV for predicting no change, but among the metal oxides alone it was hardly better than predicting no change. Barriers for electrons failed the same check (1.6 eV off, no better than no change), and oxynitrides, the interface's own dipole and the other properties are unchecked.", "properties": {"barrier for holes": {"bar": "missed, with an error in a change of 0.63 eV, where 0.5 was allowed and predicting no change gives 1.03", "least_change_taken_as_resolved": "0.65 eV"}}, "failed": {"barrier for electrons": "an error in a change of 1.63 eV, against a bar of 0.50 and 1.60 for predicting no change"}}, "known_limit": "Against 12 measured cases on GaN and SiC, ten of this method's conduction edges were within about 0.8 eV, as often high as low. MgO's was about 3 eV too low, and that of an oxide of Al and Ti 1.5 eV too high. So a change in the barrier for electrons between insulators was no better than predicting none.", "caveats": ["By our own rule, a cell is partly crystallised if its cations' strongest Bragg peak is over half a perfect crystal's. Glassy ones have 0.15 to 0.4 of it, and some lie between.", "The hybrid's gaps of these glasses can miss those of real films by about 2 eV either way. Silica's is 9.9 eV against a measured 8.9 (Afanas'ev and Stesmans, 2000), and MgO's barriers on GaN are 2.3 eV for holes and 0.1 for electrons, against a measured 1.2 and 2.8 (Supardan and colleagues, 2019)."], "quench_ps": 13.8, "partly_crystallised": true, "density_g_cm3": 5.664, "optical_permittivity_zz": 4.98, "gap_ev": {"r2scan": 1.754, "hse06": 2.424, "dielectric_dependent_pbe0": 2.814, "dielectric_dependent_pbe0_with_vibrations": 2.768}, "cations": {"La": {"anions_around": 5.275, "median_bond_angstrom": 2.441}}, "largest_force_left_ev_angstrom": 0.053, "structure_from_learned_potential": {"lattice_angstrom": [[12.311, 0.0, 0.0], [0.0, 12.311, 0.0], [0.0, 0.0, 12.311]], "sites_fractional": [["La", 0.1066, 0.8044, 0.1722], ["La", 0.8512, 0.9483, 0.1517], ["N", 0.5108, 0.9997, 0.0311], ["N", 0.0948, 0.3671, 0.6997], ["La", 0.3742, 0.8577, 0.964], ["O", 0.7162, 0.8246, 0.0611], ["La", 0.3298, 0.8702, 0.4131], ["O", 0.6316, 0.5585, 0.7752], ["La", 0.1575, 0.1332, 0.1489], ["La", 0.6459, 0.1554, 0.1246], ["O", 0.3812, 0.5197, 0.0514], ["N", 0.4086, 0.7962, 0.7887], ["La", 0.4141, 0.4235, 0.4053], ["La", 0.4963, 0.9267, 0.6517], ["O", 0.0905, 0.2666, 0.2558], ["N", 0.5146, 0.5413, 0.2826], ["O", 0.2421, 0.0362, 0.3216], ["La", 0.8987, 0.1226, 0.8902], ["N", 0.3227, 0.3036, 0.5294], ["N", 0.7396, 0.272, 0.5416], ["La", 0.676, 0.4456, 0.5886], ["N", 0.6877, 0.0143, 0.2496], ["O", 0.5627, 0.0707, 0.5346], ["N", 0.7367, 0.5142, 0.4241], ["N", 0.2391, 0.7437, 0.0477], ["O", 0.1604, 0.1421, 0.5154], ["N", 0.1194, 0.6673, 0.7915], ["O", 0.0419, 0.6469, 0.2734], ["La", 0.7076, 0.1036, 0.4181], ["O", 0.5165, 0.2783, 0.0484], ["La", 0.3562, 0.1384, 0.4454], ["La", 0.376, 0.3516, 0.1404], ["La", 0.5757, 0.8762, 0.1776], ["La", 0.7741, 0.4554, 0.8674], ["La", 0.6722, 0.4655, 0.2149], ["La", 0.6013, 0.6739, 0.3976], ["N", 0.7947, 0.2593, 0.811], ["N", 0.8599, 0.6356, 0.8703], ["O", 0.2412, 0.7554, 0.302], ["La", 0.7568, 0.6988, 0.7117], ["O", 0.9677, 0.1004, 0.7073], ["La", 0.3734, 0.6548, 0.1914], ["La", 0.2248, 0.5893, 0.931], ["O", 0.0833, 0.9103, 0.7193], ["O", 0.8401, 0.4722, 0.687], ["O", 0.1321, 0.4455, 0.0257], ["O", 0.5125, 0.2829, 0.7794], ["O", 0.2531, 0.4907, 0.301], ["O", 0.8804, 0.0137, 0.4608], ["La", 0.6652, 0.9345, 0.9146], ["La", 0.3638, 0.3625, 0.7045], ["O", 0.054, 0.1738, 0.9846], ["O", 0.5963, 0.7463, 0.5928], ["O", 0.6795, 0.5204, 0.0291], ["O", 0.2825, 0.2281, 0.0349], ["O", 0.8811, 0.4823, 0.2262], ["N", 0.3076, 0.7081, 0.5347], ["La", 0.884, 0.6349, 0.3897], ["O", 0.03, 0.0008, 0.207], ["La", 0.1363, 0.3389, 0.5077], ["La", 0.9112, 0.276, 0.6534], ["O", 0.4856, 0.4742, 0.5749], ["La", 0.5186, 0.582, 0.9399], ["La", 0.4505, 0.6397, 0.6651], ["La", 0.0394, 0.0904, 0.3855], ["O", 0.5579, 0.0404, 0.791], ["La", 0.1811, 0.0809, 0.6852], ["O", 0.7417, 0.7018, 0.2722], ["O", 0.4858, 0.7357, 0.0528], ["O", 0.4734, 0.7924, 0.3153], ["La", 0.1786, 0.6216, 0.4165], ["N", 0.3187, 0.9703, 0.5954], ["La", 0.9204, 0.929, 0.6252], ["N", 0.9534, 0.7992, 0.0579], ["La", 0.0113, 0.5532, 0.6813], ["O", 0.3736, 0.5288, 0.8107], ["O", 0.4168, 0.2633, 0.3056], ["O", 0.7119, 0.273, 0.2689], ["O", 0.8984, 0.723, 0.5821], ["La", 0.4382, 0.1606, 0.919], ["La", 0.0702, 0.4563, 0.1996], ["La", 0.8452, 0.3502, 0.3747], ["La", 0.6412, 0.1859, 0.6996], ["N", 0.7729, 0.0543, 0.0124], ["La", 0.2318, 0.7949, 0.6912], ["O", 0.8119, 0.8793, 0.7748], ["O", 0.9711, 0.2498, 0.4633], ["O", 0.0296, 0.5124, 0.481], ["La", 0.8189, 0.6692, 0.0764], ["La", 0.9867, 0.7858, 0.8718], ["O", 0.2832, 0.2012, 0.8008], ["La", 0.1493, 0.3018, 0.8988]]}, "structure_after_r2scan": {"lattice_angstrom": [[12.415, 0.496, 0.06], [0.496, 12.327, -0.401], [0.06, -0.401, 12.209]], "sites_fractional": [["La", 0.095, 0.8098, 0.1806], ["La", 0.8293, 0.9721, 0.1636], ["N", 0.4898, 0.0105, 0.0357], ["N", 0.0975, 0.3563, 0.6872], ["La", 0.3598, 0.8641, 0.972], ["O", 0.696, 0.8479, 0.086], ["La", 0.3116, 0.8665, 0.4306], ["O", 0.6376, 0.5467, 0.7853], ["La", 0.1486, 0.1297, 0.1447], ["La", 0.6027, 0.1796, 0.1562], ["O", 0.3672, 0.5141, 0.0506], ["N", 0.3842, 0.8247, 0.7809], ["La", 0.4404, 0.4163, 0.399], ["La", 0.5101, 0.9328, 0.6561], ["O", 0.1404, 0.2917, 0.2478], ["N", 0.5182, 0.5505, 0.2927], ["O", 0.2404, 0.0231, 0.2977], ["La", 0.8972, 0.1118, 0.8966], ["N", 0.3252, 0.3111, 0.5015], ["N", 0.7413, 0.2623, 0.5546], ["La", 0.6758, 0.4448, 0.6048], ["N", 0.6586, 0.0353, 0.2677], ["O", 0.6549, 0.0293, 0.5923], ["N", 0.7407, 0.5141, 0.4441], ["N", 0.1993, 0.7672, 0.0252], ["O", 0.1788, 0.1465, 0.4915], ["N", 0.1157, 0.6731, 0.7773], ["O", 0.0405, 0.6442, 0.2764], ["La", 0.7262, 0.0874, 0.4432], ["O", 0.4916, 0.3004, 0.034], ["La", 0.356, 0.1368, 0.405], ["La", 0.3333, 0.3555, 0.1428], ["La", 0.5454, 0.9003, 0.1946], ["La", 0.7982, 0.4632, 0.8736], ["La", 0.6838, 0.4831, 0.2132], ["La", 0.5951, 0.6772, 0.4143], ["N", 0.8162, 0.2581, 0.8135], ["N", 0.8596, 0.6455, 0.8846], ["O", 0.2381, 0.7473, 0.3001], ["La", 0.7634, 0.7002, 0.7198], ["O", 0.9954, 0.0795, 0.7124], ["La", 0.3861, 0.6531, 0.1946], ["La", 0.222, 0.5938, 0.9272], ["O", 0.1204, 0.9166, 0.5497], ["O", 0.8511, 0.47, 0.6874], ["O", 0.1291, 0.4508, 0.0115], ["O", 0.5108, 0.306, 0.7878], ["O", 0.2699, 0.4883, 0.3024], ["O", 0.8892, 0.9791, 0.4537], ["La", 0.6541, 0.9467, 0.9301], ["La", 0.3535, 0.3616, 0.6852], ["O", 0.0421, 0.1768, 0.9884], ["O", 0.5974, 0.7412, 0.6176], ["O", 0.6809, 0.5038, 0.0259], ["O", 0.2646, 0.2201, 0.0268], ["O", 0.8889, 0.4667, 0.2442], ["N", 0.3069, 0.7067, 0.5499], ["La", 0.8821, 0.6259, 0.3971], ["O", 0.0161, 0.0156, 0.2098], ["La", 0.1387, 0.3313, 0.4632], ["La", 0.9271, 0.2612, 0.6511], ["O", 0.4837, 0.4758, 0.5784], ["La", 0.5156, 0.4597, 0.9285], ["La", 0.4537, 0.6452, 0.6912], ["La", 0.0537, 0.0467, 0.3989], ["O", 0.5565, 0.0545, 0.8018], ["La", 0.2065, 0.0867, 0.6547], ["O", 0.7335, 0.6818, 0.2797], ["O", 0.4645, 0.7594, 0.0749], ["O", 0.4699, 0.8026, 0.3368], ["La", 0.184, 0.622, 0.4167], ["N", 0.3667, 0.0122, 0.5583], ["La", 0.933, 0.9107, 0.6175], ["N", 0.9303, 0.8041, 0.0837], ["La", 0.0194, 0.5417, 0.6733], ["O", 0.3712, 0.5238, 0.8087], ["O", 0.438, 0.255, 0.2726], ["O", 0.7013, 0.3003, 0.2607], ["O", 0.8948, 0.7183, 0.5838], ["La", 0.4274, 0.1617, 0.9152], ["La", 0.0643, 0.4665, 0.1935], ["La", 0.8353, 0.3397, 0.3794], ["La", 0.6575, 0.1877, 0.7224], ["N", 0.7557, 0.0677, 0.0185], ["La", 0.2143, 0.7998, 0.6911], ["O", 0.835, 0.8765, 0.7855], ["O", 0.9731, 0.2254, 0.4467], ["O", 0.0419, 0.5107, 0.4725], ["La", 0.7958, 0.689, 0.0868], ["La", 0.9798, 0.7811, 0.8968], ["O", 0.2864, 0.2061, 0.7871], ["La", 0.1367, 0.2929, 0.8916]]}, "run_times": ["r²SCAN and HSE06 on the channel's crystal in our DFT code (4 atoms): 11 s on 16 vCPUs (Intel Xeon).", "melt, quench and vibrations of the glass with PET-MAD, 6 runs (92 atoms): 809 to 1,671 s each on 4 vCPUs (AMD EPYC, Intel Xeon).", "r²SCAN relaxation of the glass in our DFT code, 6 runs (92 atoms): 412 to 1,314 s each on 16 vCPUs (AMD EPYC).", "levels of the glass in our DFT code, once with HSE06 and twice with dielectric-dependent PBE0, 6 runs (92 atoms): 327 to 481 s each on 16 vCPUs (AMD EPYC).", "melt and quench of the insulator on the channel with PET-MAD, 10 runs (275 atoms): 1,224 to 1,689 s each on 16 vCPUs (AMD EPYC).", "r²SCAN relaxation of the stack in our DFT code, 10 runs (365 atoms): 726 to 2,485 s each on 16 vCPUs (AMD EPYC, Intel Xeon)."]}